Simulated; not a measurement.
{"formula": "Ag", "space_group": "Fm-3m", "property": "the elastic constants, and the bulk, shear and Young's moduli", "method": {"name": "small strains, starting from the crystal as relaxed in optB88-vdW", "program": "VASP 6.6.1", "run_in": "optB88-vdW", "as_run": ["VASP strained the relaxed crystal, in optB88-vdW."], "in_general": "The cell is strained slightly along each independent direction, its atoms are relaxed, and the elastic constants are read from the stresses, in the ground state's own method and magnetic order. The moduli are Hill's means for a dense polycrystal at 0 K. They say how a perfect crystal gives at first, and nothing of when it yields or breaks. Our DFT code, VASP or ABINIT gives the forces and stresses, and our own scripts fit the constants to them. Outside our DFT code they also relax the atoms, and they correct VASP's stress for its cutoff."}, "notes": ["VASP strained the relaxed crystal, in optB88-vdW."], "structure": {"cell": {"a": 4.134}, "sites": [["Ag", "4a", 0, 0, 0]], "relaxed_in": "optB88-vdW", "starting_structure": "a measured one from the Crystallography Open Database"}, "values": {"bulk_modulus_in_GPa": 97, "shear_modulus_in_GPa": 27, "Young's_modulus_in_GPa": 74}, "notes_on_the_results": {"notes": ["Elastic constants in GPa (atoms relaxed under strains of about 2%): C₁₁ = 117, C₁₂ = 87.5, C₄₄ = 40.9.", "A polycrystal, by Hill's mean: bulk modulus 97.3 GPa, shear modulus 27.1 GPa, Young's modulus 74.3 GPa, Poisson's ratio 0.37."]}, "run_times": {"this_calculation": ["The learned potential PET-OMat, finite-difference Hessian to precondition DFT's relaxation, 2 runs (1 atom): 1 s each on 4 vCPUs (AMD EPYC).", "VASP, optB88-vdW relaxation in a fixed cell for the elastic constants, 2 runs (1 atom, 28×28×28 k-mesh, 1 step): 80 s to 1.7 min each on 16 vCPUs.", "Together these used 48 vCPU-minutes."]}}